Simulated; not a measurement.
{"formula": "Cr2C", "space_group": "P-3m1", "property": "plasma frequency and Fermi velocity", "method": {"name": "r²SCAN", "program": "The DFT code and BoltzTraP2 26.3.1", "known_error": "In our tests on 28 metals, its plasma frequencies missed the measured ones by 13% in the median and were mostly too high, most of all in the magnets Fe and FeSn, at 1.7 and 2.6 times the measured."}, "notes": ["BoltzTraP2 interpolated the bands from 900 irreducible k-points. The sums over the Fermi surface are at 300 K, without spin–orbit coupling, averaged over magnetic domains. The plasma frequency is Drude's, unscreened. All electrons are taken to have one mean free path λ, which isn't calculated. Correlations that make electrons heavier are left out.", "These are the figures of the magnetic order that is given, and can change much with that order.", "The remaining notes are on the crystal's structure and ground state.", "r²SCAN puts the magnetic metals Cr, Fe and Co too low in energy beside many of their compounds, so one that has been made can seem unstable, most of all where that element is among its competing phases.", "r²SCAN can give a metal moments that are too large, or that the real one lacks, and can choose the wrong order."], "caution": "The crystal's structure or ground state is in some doubt; see the notes after the results.", "values": {"plasma_frequency_eV": 3.88, "rms_fermi_velocity_1e5_m_per_s": 2.8, "resistivity_times_mean_free_path_1e-16_ohm_m2": 9.9, "lowest_plasma_frequency_eV": 3.53, "highest_plasma_frequency_eV": 4.05, "resistivity_times_mean_free_path_along_best_axis_1e-16_ohm_m2": 9.06, "resistivity_times_mean_free_path_along_worst_axis_1e-16_ohm_m2": 12.1}, "structure": {"cell": {"a": 2.838, "c": 4.346}, "sites": [["Cr", "2d", "1/3", "2/3", 0.2531], ["C", "1a", 0, 0, 0]], "relaxed_in": "r²SCAN", "starting_structure": "a calculated one from the Materials Project"}, "ground_state": {"method": "r²SCAN", "program": "dft", "energy_above_hull_meV_per_atom": 82, "magnetic_order": "antiferromagnetic"}, "notes_on_the_results": {"notes": ["The plasma frequency is 4.05 eV in the ab plane and 3.53 along c, with a root mean square of 3.88. On their own k-mesh, these sums have 0.74 states per eV and atom at the Fermi level.", "The resistivity times λ is 9.06 × 10⁻¹⁶ Ω m² in the ab plane and 12.1 along c, with a harmonic mean of 9.90.", "The remaining notes are on the crystal's structure and ground state.", "Another structure of this formula, one built by analogy with a form of V₂C, in space group Pbcn, lies 76 meV per atom below the crystal.", "In its magnetic order, a distortion strains the crystal by up to 2.1% and shifts atoms by up to 0.02 Å, which is averaged out in the structure that is given."]}, "run_times": {"this_property": ["r²SCAN single point with band energies, 3 runs (6 atoms, 1,344 k-points, spin-polarised): from 12 s (bands at 325 k-points) to 13 s (bands at 320 k-points) on 16 vCPUs (AMD EPYC), summing to 38 s.", "BoltzTraP2, band interpolation and Boltzmann transport, 2 runs (6 atoms, 8 bands): 7 s (325 irreducible k-points) and 9 s (900 irreducible k-points) on 4 vCPUs (Intel Xeon).", "Together these used 11 vCPU-minutes."]}}